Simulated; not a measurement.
{"formula": "KAgUSe3", "space_group": "Cmcm", "property": "refractive index and optical absorption", "method": {"name": "r²SCAN+rVV10 by independent particles, moved to HSE06's gap, without excitons, local fields, phonons or spin–orbit coupling", "program": "dft", "known_error": "We have no test on magnets, and in our tests on 54 other crystals with direct gaps over 1.2 eV, it missed the refractive index measured below the gap by 3% on average."}, "notes": ["Spin–orbit coupling, which is left out, splits a partly filled f shell, and may change the gap and this spectrum markedly.", "The onsets share the error of HSE06's gap. We have no test on such magnets, and in our tests on four magnetic dioxides of actinides HSE06 missed the measured gap by 0.3 eV on average.", "The remaining notes are on the crystal's structure and ground state.", "A partly filled 5f shell has several states in r²SCAN, and a calculation can end in one that is up to 0.1 eV per atom above the lowest, with another gap and another ranking of the magnetic orders.", "The ground state's moments on uranium are the spins alone, without the orbital moments that spin–orbit coupling brings. The real moments on uranium, and their order, may be quite different, or they may vanish.", "r²SCAN puts the filled 5f levels of uranium too high and the empty ones too low, so the real gap may be much wider than r²SCAN's.", "r²SCAN+rVV10 can choose the wrong magnetic order, or give one to a crystal that really has none."], "caution": "Some of these results are doubtful; see the notes after them.", "values": {"refractive_index_at_long_wavelengths": 2.43, "electronic_permittivity": 5.91, "refractive_index_at_589_nm": 2.68, "refractive_index_at_589_nm_by_polarisation": {"along a": 2.86, "along b": 2.41, "along c": 2.75}, "birefringence_at_long_wavelengths": 0.269, "birefringence_at_589_nm": 0.455, "abbe_number": null, "onset_of_direct_absorption_at_1_per_μm_eV": 2.22, "onset_above_band_gap_eV": 0.36, "onset_of_direct_absorption_at_10_per_μm_eV": 2.55, "direct_absorption_at_589_nm_per_μm": 0.12, "efficiency_of_an_ideal_solar_cell_0.5_μm_thick_by_direct_absorption_percent": 14.9}, "structure": {"cell": {"a": 4.246, "b": 14.209, "c": 10.814}, "sites": [["K", "4c", 0, 0.2524, 0.25], ["Ag", "4c", 0, 0.5414, 0.25], ["U", "4a", 0, 0, 0], ["Se", "4c", 0, 0.9296, 0.25], ["Se", "8f", 0, 0.3682, 0.5428]], "relaxed_in": "r²SCAN+rVV10", "starting_structure": "a calculated one from the Open Quantum Materials Database"}, "ground_state": {"method": "r²SCAN+rVV10", "program": "dft", "energy_above_hull_meV_per_atom": 0, "magnetic_order": "ferromagnetic", "kind_of_order_is_decided_in_this_method": false}, "notes_on_the_results": {"notes": ["Every transition is moved up by 1.53 eV, which makes the least direct gap 2.04 eV, as in HSE06. The band gap in HSE06 is 1.86 eV, and without phonons nothing is absorbed between the two.", "The transition across r²SCAN+rVV10's least direct gap, at Γ, is forbidden or nearly so: its Kane energy 2|p|²/m is under 0.01 eV. The first transition at that point whose mean Kane energy is 1 eV or more lies 1.68 eV higher.", "Some polarisation reaches 1 per μm at 2.21 eV, and at 2.43 eV all of them do, a spread of 0.22 eV. By axis, it is first reached at 2.21 eV along a, 2.43 eV along b and 2.22 eV along c.", "Up to 9 eV, the mean ε₂, smoothed by 0.1 eV, has peaks of 1.9 at 2.6 eV, 3.0 at 3.5 eV and 7.2 at 6.0 eV.", "Light of 589 nm lies above the direct gap, so the index there is the real part of a complex one, which we haven't tested and which can change fast with the wavelength. The mean index rises by 0.2842 from 656 to 486 nm, for an Abbe number of 5.9, which doesn't count, since the crystal absorbs at or near those wavelengths.", "Sunlight (AM1.5G) offers 18.1 mA/cm² above the band gap of 1.86 eV, of which a film 500 nm thick on a mirror, with no reflection at its front, absorbs 10.5 by direct transitions. With only the radiative loss of a perfect absorber with that gap, a film's efficiency would be 14.9%. That is as uncertain as the absorption near the edge.", "The shift exceeds the gap that it corrects, so the strength of the absorption near the edge is uncertain. Where that absorption is strong, the index is uncertain too, even at long wavelengths. In a magnet one shift for all transitions is crude, and those within an ion's own shell, which colour many such crystals, are missing. With uranium, spin–orbit coupling could lower the edge by anything from almost nothing to about 1.2 eV, and no value from this spectrum is corrected for that. If p, d or f levels of uranium form a band edge, spin–orbit coupling mixes them, which can brighten a weak or forbidden transition, though not one that parity forbids, and can shrink the spread between polarisations. r²SCAN+rVV10 misplaces the f levels of uranium, so the transitions from or to them are unreliable.", "The remaining notes are on the crystal's structure and ground state.", "The magnetic order is undecided, since the lowest states are too close to rank with confidence."]}, "run_times": {"this_property": ["HSE06 single point with band energies (12 atoms, 24 k-points, bands at 4 k-points, spin-polarised): 10 min on 16 vCPUs (Intel Xeon).", "PBEsol+U single point, 2 runs (12 atoms, 10 k-points, spin-polarised): 14 to 39 s each on 4 vCPUs (Intel Xeon).", "PBEsol+U search for the lowest filling of the orbitals (12 atoms, 10 k-points, spin-polarised, light settings): 5.1 min on 4 vCPUs (Intel Xeon).", "HSE06 single point with band energies, with its SCF unconverged, 2 runs (12 atoms, 24 k-points, bands at 4 k-points, spin-polarised): 3.0 to 5.7 min each on 16 vCPUs (Intel Xeon).", "r²SCAN+rVV10 single point with independent-particle optics (12 atoms, 288 k-points, 83 empty bands, k·p interpolation between the k-points, spin-polarised): 22 min on 32 vCPUs (Intel Xeon).", "r²SCAN+rVV10 single point with independent-particle optics (12 atoms, 288 k-points, 1 k-point for the optics, 43 empty bands, spin-polarised): 16 min on 16 vCPUs (Intel Xeon).", "Together these used 21 vCPU-hours."]}}